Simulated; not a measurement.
{"series": "MoI4* → MoI3* + I* on Mo₃Si(110)", "what_changes": "the layer that covers the face", "about": "These values are gathered from the members' own records, and the series may have further members that aren't given here. A pair of members is compared in the methods that have both. The methods disagree on it if two put it in opposite orders, each by more than any stated margin, and it's otherwise too close to tell if one is within that margin. Signs are counted likewise. A percentage is null where the mean size is within the margin. Agreement between methods doesn't show that they're right.", "quantities": [{"quantity": "the top above the free molecule, in eV", "methods_and_checks": ["Plane-wave PAW DFT. rev-vdW-DF2 made the structures and vibrations, from starts that learned potentials proposed, and r²SCAN+rVV10, optB88-vdW and RPBE are single points on those structures. optB88-vdW is close kin to rev-vdW-DF2, so their agreement shows little. RPBE has no dispersion, so it binds large fragments too weakly, to the slab and to each other. A star marks what is adsorbed. Energies are electronic, with no zero-point energy unless they say so. PET-MAD ran with D3 dispersion. A covered cell keeps its whole layer, and no barrier to getting through that is counted. Against 15 barriers of small molecules on Ru, Rh, Ir and NiAl, derived from measurements (three are those of functionals that match molecular beams, one of them RPBE), the mean absolute error was 0.41 eV (46% of the mean size) in rev-vdW-DF2, 0.50 (55%) in r²SCAN+rVV10, 0.35 (39%) in optB88-vdW and 0.16 (18%) in RPBE. On average rev-vdW-DF2 put the 7 from the gas 0.56 eV (77%) too low, the 5 splittings on the surface 0.29 eV (31%) too low and the 3 recombinations 0.28 eV (22%) too high. In rev-vdW-DF2, 29 differences between them of over 0.2 eV (0.87 on average) were 58% off, and 86% had the right sign. So rev-vdW-DF2 missed our pass mark (0.2 eV and 25%, with differences under 50% off and 85% right in sign). RPBE met it. Trends between faces are barely tested. No measured case had a halogen, a precursor or a large ligand, or was on Mo or a silicide. That check is of clean faces. Among spectators only two values were checked, water's binding among O on Ru and CO's barrier to burning among O on Rh (with 0.44 of a layer, against the measured 0.5), and the mean absolute error was 0.18 eV (20% of the mean size) in rev-vdW-DF2, 0.33 (37%) in r²SCAN+rVV10, 0.18 (21%) in optB88-vdW and 0.27 (30%) in RPBE. These are too few for a pass."], "members": [{"member": "none", "rev-vdW-DF2": -3.78, "r²SCAN+rVV10": -3.51, "optB88-vdW": -3.67, "RPBE": -1.71}, {"member": "N(CH3)2*, 5 in the cell, or 3.7 a nm²", "note": "Its own record lists doubts. ", "r²SCAN+rVV10": -0.55, "optB88-vdW": -0.57, "RPBE": 2.95}, {"member": "CH3*, 10 in the cell, or 7.4 a nm²", "note": "On the lowest proposed path DFT couldn't converge this step's saddle, so the barrier is only an estimate, which may be too high or too low. Its own record lists doubts. ", "rev-vdW-DF2": 0.09, "r²SCAN+rVV10": -0.26, "optB88-vdW": 0.01, "RPBE": 1.98}, {"member": "Cl*, 10 in the cell, or 7.4 a nm²", "note": "Its own record lists doubts. ", "rev-vdW-DF2": -0.81, "r²SCAN+rVV10": -0.82, "optB88-vdW": -0.93, "RPBE": 0.9}, {"member": "Si*, 12 in the cell, or 8.9 a nm²", "note": "Its own record lists doubts.", "rev-vdW-DF2": -2.73, "r²SCAN+rVV10": -2.53, "optB88-vdW": -2.6, "RPBE": -0.71}, {"member": "H*, 20 in the cell, or 14.8 a nm²", "note": "Its own record lists doubts. ", "r²SCAN+rVV10": -2.71, "optB88-vdW": -2.47, "RPBE": -0.54}]}]}